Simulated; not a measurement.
{"series": "Wet etching by HF, with 3 further water molecules: MF with three M′H₃ groups, one of which leaves", "what_changes": "the elements M and M′", "about": "These values are gathered from the members' own records, and the series may have further members that aren't given here. A pair of members is compared in the methods that have both. The methods disagree on it if two put it in opposite orders, each by more than any stated margin, and it's otherwise too close to tell if one is within that margin. Signs are counted likewise. A percentage is null where the mean size is within the margin. Agreement between methods doesn't show that they're right.", "quantities": [{"quantity": "the free-energy barrier at 25 °C, in kJ/mol, as the largest rise from the separate reactants, their complex or an intermediate", "methods_and_checks": ["Each cluster is a free molecule, whose name gives the bond that breaks after a dash, or as atoms 1 and 2 of its SMILES, and one step's rate isn't a film's etch rate. The functionals' values are def2-TZVPD single points by PySCF 2.15.1, in SMD water unless another continuum is named, on B3LYP-D4's structures, which a learned potential proposed, and with B3LYP-D4's vibrations. Any CCSD(T) is Psi4 1.11's DLPNO, with MP2's correction to the basis limit and ωB97M-V's solvation. The separate reactants are the cluster alone, and the etchant with its waters, each at 1 mol/L but for water, which is pure. Every method's barrier is along the path whose top is the lowest found by ωB97M-V, though it may start from a minimum beside that path, and every method's highest free energy is on that same path, which needn't be the lowest by the other methods. These calculations missed their check against measurements. ωB97M-V's barriers are 13 kJ/mol (17%) off on average for molecules in water, and order 49 of 53 clearly different pairs rightly, but its differences are about as far off as the measured ones are large. Against films' etch rates it's 27 kJ/mol (30%) off for Si, Ge and their compounds, and 44 (54%) too low for metals' oxides. It orders only 24 of 35 clear pairs of films rightly, and wrongly makes nitride faster than silica in dilute HF, and Ge slower than Si in H₂O₂."], "members": [{"member": "Si(SiH₃)₂F–SiH₃", "note": "Associative. Its record lists a doubt.", "ωB97M-V": 89.9, "PBE0-D3(BJ)": 95.5, "r²SCAN-D4": 90.1, "LC-ωPBE-D3(BJ)": 104.5, "CCSD(T)": 105.0, "ωB97M-V in C-PCM": 100.2}, {"member": "Si(GeH₃)₂F–GeH₃", "note": "Associative.", "ωB97M-V": 77.3, "PBE0-D3(BJ)": 85.3, "r²SCAN-D4": 76.8, "LC-ωPBE-D3(BJ)": 95.2, "ωB97M-V in C-PCM": 92.3}, {"member": "Ge(SiH₃)₂F–SiH₃", "note": "Associative.", "ωB97M-V": 155.6, "PBE0-D3(BJ)": 157.3, "r²SCAN-D4": 152.6, "LC-ωPBE-D3(BJ)": 167.8, "ωB97M-V in C-PCM": 166.2}, {"member": "Ge(GeH₃)₂F–GeH₃", "note": "Direct.", "ωB97M-V": 145.7, "PBE0-D3(BJ)": 152.2, "r²SCAN-D4": 140.1, "LC-ωPBE-D3(BJ)": 159.2, "ωB97M-V in C-PCM": 166.5}], "agreement": {"margin": 4.0, "all methods": {"on_each_member's_sign": {"agree": 4, "disagree": 0}, "on_each_pair's_order": {"agree": 5, "disagree": 0, "too_close_to_tell": 1}}, "PBE0-D3(BJ) against ωB97M-V": {"on_each_member's_sign": {"agree": 4, "disagree": 0}, "on_each_pair's_order": {"agree": 6, "disagree": 0}, "mean_difference": 5.45, "mean_absolute_difference_as_percent_of_the_mean_size": 4.7, "mean_absolute_difference_in_changes_between_members_as_percent_of_their_mean_size": 6.8}, "r²SCAN-D4 against ωB97M-V": {"on_each_member's_sign": {"agree": 4, "disagree": 0}, "on_each_pair's_order": {"agree": 6, "disagree": 0}, "mean_difference": -2.23, "mean_absolute_difference_as_percent_of_the_mean_size": 2.0, "mean_absolute_difference_in_changes_between_members_as_percent_of_their_mean_size": 6.8}, "LC-ωPBE-D3(BJ) against ωB97M-V": {"on_each_member's_sign": {"agree": 4, "disagree": 0}, "on_each_pair's_order": {"agree": 6, "disagree": 0}, "mean_difference": 14.6, "mean_absolute_difference_as_percent_of_the_mean_size": 12.4, "mean_absolute_difference_in_changes_between_members_as_percent_of_their_mean_size": 6.3}, "ωB97M-V in C-PCM against ωB97M-V": {"on_each_member's_sign": {"agree": 4, "disagree": 0}, "on_each_pair's_order": {"agree": 5, "disagree": 0, "too_close_to_tell": 1}, "mean_difference": 14.2, "mean_absolute_difference_as_percent_of_the_mean_size": 12.1, "mean_absolute_difference_in_changes_between_members_as_percent_of_their_mean_size": 12.3}}}, {"quantity": "the path's highest free energy above the separate reactants at 25 °C, in kJ/mol", "methods_and_checks": ["Each cluster is a free molecule, whose name gives the bond that breaks after a dash, or as atoms 1 and 2 of its SMILES, and one step's rate isn't a film's etch rate. The functionals' values are def2-TZVPD single points by PySCF 2.15.1, in SMD water unless another continuum is named, on B3LYP-D4's structures, which a learned potential proposed, and with B3LYP-D4's vibrations. Any CCSD(T) is Psi4 1.11's DLPNO, with MP2's correction to the basis limit and ωB97M-V's solvation. The separate reactants are the cluster alone, and the etchant with its waters, each at 1 mol/L but for water, which is pure. Every method's barrier is along the path whose top is the lowest found by ωB97M-V, though it may start from a minimum beside that path, and every method's highest free energy is on that same path, which needn't be the lowest by the other methods. These calculations missed their check against measurements. ωB97M-V's barriers are 13 kJ/mol (17%) off on average for molecules in water, and order 49 of 53 clearly different pairs rightly, but its differences are about as far off as the measured ones are large. Against films' etch rates it's 27 kJ/mol (30%) off for Si, Ge and their compounds, and 44 (54%) too low for metals' oxides. It orders only 24 of 35 clear pairs of films rightly, and wrongly makes nitride faster than silica in dilute HF, and Ge slower than Si in H₂O₂."], "members": [{"member": "Si(SiH₃)₂F–SiH₃", "ωB97M-V": 89.9, "PBE0-D3(BJ)": 95.5, "r²SCAN-D4": 90.1, "LC-ωPBE-D3(BJ)": 104.5, "CCSD(T)": 105.0, "ωB97M-V in C-PCM": 100.2}, {"member": "Si(GeH₃)₂F–GeH₃", "ωB97M-V": 77.3, "PBE0-D3(BJ)": 85.3, "r²SCAN-D4": 76.8, "LC-ωPBE-D3(BJ)": 95.2, "ωB97M-V in C-PCM": 92.3}, {"member": "Ge(SiH₃)₂F–SiH₃", "ωB97M-V": 155.6, "PBE0-D3(BJ)": 157.3, "r²SCAN-D4": 152.6, "LC-ωPBE-D3(BJ)": 167.8, "ωB97M-V in C-PCM": 166.2}, {"member": "Ge(GeH₃)₂F–GeH₃", "ωB97M-V": 145.7, "PBE0-D3(BJ)": 152.2, "r²SCAN-D4": 140.1, "LC-ωPBE-D3(BJ)": 159.2, "ωB97M-V in C-PCM": 166.5}], "agreement": {"margin": 4.0, "all methods": {"on_each_member's_sign": {"agree": 4, "disagree": 0}, "on_each_pair's_order": {"agree": 5, "disagree": 0, "too_close_to_tell": 1}}, "PBE0-D3(BJ) against ωB97M-V": {"on_each_member's_sign": {"agree": 4, "disagree": 0}, "on_each_pair's_order": {"agree": 6, "disagree": 0}, "mean_difference": 5.45, "mean_absolute_difference_as_percent_of_the_mean_size": 4.7, "mean_absolute_difference_in_changes_between_members_as_percent_of_their_mean_size": 6.8}, "r²SCAN-D4 against ωB97M-V": {"on_each_member's_sign": {"agree": 4, "disagree": 0}, "on_each_pair's_order": {"agree": 6, "disagree": 0}, "mean_difference": -2.23, "mean_absolute_difference_as_percent_of_the_mean_size": 2.0, "mean_absolute_difference_in_changes_between_members_as_percent_of_their_mean_size": 6.8}, "LC-ωPBE-D3(BJ) against ωB97M-V": {"on_each_member's_sign": {"agree": 4, "disagree": 0}, "on_each_pair's_order": {"agree": 6, "disagree": 0}, "mean_difference": 14.6, "mean_absolute_difference_as_percent_of_the_mean_size": 12.4, "mean_absolute_difference_in_changes_between_members_as_percent_of_their_mean_size": 6.3}, "ωB97M-V in C-PCM against ωB97M-V": {"on_each_member's_sign": {"agree": 4, "disagree": 0}, "on_each_pair's_order": {"agree": 5, "disagree": 0, "too_close_to_tell": 1}, "mean_difference": 14.2, "mean_absolute_difference_as_percent_of_the_mean_size": 12.1, "mean_absolute_difference_in_changes_between_members_as_percent_of_their_mean_size": 12.3}}}, {"quantity": "the free energy of the whole reaction with the neutral reagent, between separate molecules with no explicit water at 25 °C, in kJ/mol", "methods_and_checks": ["Each cluster is a free molecule, whose name gives the bond that breaks after a dash, or as atoms 1 and 2 of its SMILES, and one step's rate isn't a film's etch rate. The functionals' values are def2-TZVPD single points by PySCF 2.15.1, in SMD water unless another continuum is named, on B3LYP-D4's structures, which a learned potential proposed, and with B3LYP-D4's vibrations. Any CCSD(T) is Psi4 1.11's DLPNO, with MP2's correction to the basis limit and ωB97M-V's solvation. The separate reactants are the cluster alone, and the etchant with its waters, each at 1 mol/L but for water, which is pure.", "Against eight measured equilibria, ωB97M-V's net reactions are 28 kJ/mol (109%) too favourable for the four in which HF replaces a borate's OH, and 6 (47%) off on average for the rest.", "Against the NBS tables (Wagman et al., J. Phys. Chem. Ref. Data 11, Suppl. 2, 1982), ωB97M-V in SMD hydrates a lone HF 14 kJ/mol (43%) too weakly, and a water 4 kJ/mol (16%) too strongly, which by itself makes the side with HF too high."], "members": [{"member": "Si(SiH₃)₂F–SiH₃", "ωB97M-V": -130.2, "PBE0-D3(BJ)": -105.8, "r²SCAN-D4": -123.8, "LC-ωPBE-D3(BJ)": -113.7, "CCSD(T)": -124.0, "ωB97M-V in C-PCM": -131.6}, {"member": "Si(GeH₃)₂F–GeH₃", "ωB97M-V": -117.3, "PBE0-D3(BJ)": -97.6, "r²SCAN-D4": -114.2, "LC-ωPBE-D3(BJ)": -105.8, "CCSD(T)": -111.4, "ωB97M-V in C-PCM": -117.3}, {"member": "Ge(SiH₃)₂F–SiH₃", "ωB97M-V": -53.7, "PBE0-D3(BJ)": -34.8, "r²SCAN-D4": -50.8, "LC-ωPBE-D3(BJ)": -41.9, "CCSD(T)": -42.5, "ωB97M-V in C-PCM": -52.2}, {"member": "Ge(GeH₃)₂F–GeH₃", "ωB97M-V": -41.6, "PBE0-D3(BJ)": -26.5, "r²SCAN-D4": -41.5, "LC-ωPBE-D3(BJ)": -34.6, "CCSD(T)": -30.4, "ωB97M-V in C-PCM": -37.1}], "agreement": {"margin": 4.0, "all methods": {"on_each_member's_sign": {"agree": 4, "disagree": 0}, "on_each_pair's_order": {"agree": 6, "disagree": 0}}, "PBE0-D3(BJ) against ωB97M-V": {"on_each_member's_sign": {"agree": 4, "disagree": 0}, "on_each_pair's_order": {"agree": 6, "disagree": 0}, "mean_difference": 19.5, "mean_absolute_difference_as_percent_of_the_mean_size": 22.8, "mean_absolute_difference_in_changes_between_members_as_percent_of_their_mean_size": 8.7}, "r²SCAN-D4 against ωB97M-V": {"on_each_member's_sign": {"agree": 4, "disagree": 0}, "on_each_pair's_order": {"agree": 6, "disagree": 0}, "mean_difference": 3.12, "mean_absolute_difference_as_percent_of_the_mean_size": 3.6, "mean_absolute_difference_in_changes_between_members_as_percent_of_their_mean_size": 5.8}, "LC-ωPBE-D3(BJ) against ωB97M-V": {"on_each_member's_sign": {"agree": 4, "disagree": 0}, "on_each_pair's_order": {"agree": 6, "disagree": 0}, "mean_difference": 11.7, "mean_absolute_difference_as_percent_of_the_mean_size": 13.7, "mean_absolute_difference_in_changes_between_members_as_percent_of_their_mean_size": 8.7}, "CCSD(T) against ωB97M-V": {"on_each_member's_sign": {"agree": 4, "disagree": 0}, "on_each_pair's_order": {"agree": 6, "disagree": 0}, "mean_difference": 8.62, "mean_absolute_difference_as_percent_of_the_mean_size": 10.1, "mean_absolute_difference_in_changes_between_members_as_percent_of_their_mean_size": 6.3}, "ωB97M-V in C-PCM against ωB97M-V": {"on_each_member's_sign": {"agree": 4, "disagree": 0}, "on_each_pair's_order": {"agree": 6, "disagree": 0}, "mean_difference": 1.15, "mean_absolute_difference_as_percent_of_the_mean_size": 2.2, "mean_absolute_difference_in_changes_between_members_as_percent_of_their_mean_size": 5.8}}}]}